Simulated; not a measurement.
{"formula": "Hf4C2BiTe", "space_group": "P-6m2", "property": "relaxed structure and formation energy", "method": {"name": "r²SCAN", "program": "dft", "known_error": "On compounds other than oxides and halides in our tests, it missed measured formation enthalpies by 0.06 eV per atom and volumes by 1.6% on average. Its competing phases and elements may have used any of our builds. Put on one zero, their energies agreed within 0.13 meV per atom in nine of ten, but about one magnetic run in fifty ended in another state."}, "notes": ["A learned potential took the relaxation's first steps, and DFT finished it. No distortion of lower symmetry was looked for, except any that an order of spins or orbitals brings, so the crystal may be unstable against one.", "The values with spin–orbit coupling rest on a further run, with no atom moved. All the others leave it out.", "The hull is built from a list of measured and predicted phases of these elements, in the same method. Most of those were relaxed by a learned potential and then loosely by DFT, which in a few left the potential's cell as it was.", "In our tests the cohesive energies of 22 transition metals missed by 0.4 eV per atom on average, and a compound carries its elements' errors in proportion.", "Without spin–orbit coupling, which lowers free atoms of Tl, Pb, Bi and Po, the cohesive energy is too high.", "The states at the Fermi level are averaged over about 0.1 eV.", "A label such as Hf1 counts that element's sites, in the structure's order.", "Our list of phases has no other structure of this formula, so none was compared."], "structure": {"cell": {"a": 3.484, "c": 13.578}, "sites": [["Hf", "2g", 0, 0, 0.3428], ["Hf", "2h", "1/3", "2/3", 0.1722], ["C", "2i", "2/3", "1/3", 0.2565], ["Bi", "1a", 0, 0, 0], ["Te", "1d", "1/3", "2/3", 0.5]], "relaxed_in": "r²SCAN", "before_relaxation": {"source": "a calculated one from the Open Quantum Materials Database", "space_group": "P-6m2", "cell": {"a": 3.482, "c": 13.697}, "sites": [["Hf", "2g", 0, 0, 0.3437], ["Hf", "2h", "1/3", "2/3", 0.174], ["C", "2i", "2/3", "1/3", 0.2576], ["Bi", "1a", 0, 0, 0], ["Te", "1d", "1/3", "2/3", 0.5]]}}, "values": {"formation_energy_eV_per_atom": -0.798, "energy_above_hull_meV_per_atom": 33, "cohesive_energy_eV_per_atom": 6.45, "band_gap_eV": 0.0, "states_at_fermi_level_per_eV_per_atom": 0.31, "unenhanced_sommerfeld_coefficient_mJ_per_K2_per_mol_of_atoms": 0.72, "density_g_per_cm3": 12.5, "volume_Å3_per_atom": 17.84, "magnetic_order": "none", "formation_energy_with_spin_orbit_eV_per_atom": -0.789, "band_gap_with_spin_orbit_eV": 0.0, "states_at_fermi_level_with_spin_orbit_per_eV_per_atom": 0.32, "dimensions_of_bonding": 3, "is_polar": false, "nearest_neighbours_Å": {"Hf–C": 2.31, "Hf–Te": 2.93, "Hf–Bi": 3.08}, "neighbours": {"Hf1": "3 C at 2.33 Å, 3 Te at 2.93 Å and 9 Hf (3 at 3.07 and 6 at 3.48 Å) [HfC₃Te₃ octahedron, angles 73 to 97°]", "Hf2": "3 C at 2.31 Å, 9 Hf (3 at 3.07 and 6 at 3.48 Å) and 3 Bi at 3.08 Å", "C": "6 Hf (3 at 2.31 and 3 at 2.33 Å)", "Bi": "6 Hf at 3.08 Å and 6 Bi at 3.48 Å [anticuboctahedron]", "Te": "6 Hf at 2.93 Å and 6 Te at 3.48 Å"}, "lowest_mixture_of_other_formulas": [{"formula": "Hf6C5", "space_group": "C2/m", "share_of_atoms": 0.412, "formation_energy_eV_per_atom": -1.04, "structure_is_from": "Alexandria"}, {"formula": "Hf2CBi2", "space_group": "R-3m", "share_of_atoms": 0.312, "formation_energy_eV_per_atom": -0.621, "structure_is_from": "Alexandria"}, {"formula": "Hf3Te2", "space_group": "I4/mmm", "share_of_atoms": 0.219, "formation_energy_eV_per_atom": -0.698, "structure_is_from": "the Materials Project"}, {"formula": "HfTe2", "space_group": "P-3m1", "share_of_atoms": 0.056, "formation_energy_eV_per_atom": -0.994, "structure_is_from": "the Materials Project"}], "energy_above_that_mixture_meV_per_atom": 33}, "notes_on_the_results": {"notes": ["Through its 3 C and 3 Te, Hf1 shares a face with 1 Hf, edges with 9 Hf, and corners with 9 Hf (Hf–C/Te–Hf 140 to 179°). Through its 3 C, Hf2 shares edges with 3 Hf, and corners with 9 Hf (Hf–C–Hf 98 to 179°). That count leaves out Bi.", "The formation energy is relative to hcp Hf, graphite, rhombohedral Bi and trigonal Te.", "No lower state came from starting with parallel spins."]}, "run_times": {"relaxation_and_ground_state": ["The learned potential PET-MAD, first guess at the structure, which DFT may not use (8 atoms): 14 s on 4 vCPUs (AMD EPYC).", "r²SCAN single point, 5 runs (8 atoms): from 10 s (300 k-points, light settings) to 29 s (98 k-points, spin-polarised) on 4 vCPUs (AMD EPYC), summing to 88 s.", "r²SCAN relaxation (8 atoms, 363 k-points, 5 steps): 25 s on 4 vCPUs (AMD EPYC).", "r²SCAN relaxation (8 atoms, 784 k-points, 5 steps): 15 s on 16 vCPUs (AMD EPYC).", "r²SCAN single point with band energies (8 atoms, 363 k-points, bands at 144 k-points): 40 s on 4 vCPUs (AMD EPYC).", "r²SCAN single point with density of states (8 atoms, 243 k-points, 1,944-point k-mesh for the density of states): 31 s on 4 vCPUs (AMD EPYC).", "r²SCAN+SOC single point with density of states (8 atoms, 243 k-points, 1,944-point k-mesh for the density of states): 28 s on 16 vCPUs (AMD EPYC).", "Together these used 25 vCPU-minutes."]}}